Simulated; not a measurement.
{"material": "amorphous SiO₂/largely crystalline HfO₂ with an oxide layer of 75% Ac and 25% Mg", "family": "dipole layers between amorphous silica and largely crystalline hafnia", "design": {"dopant": "Mg", "codopant": "Ac", "share": 75}, "added_cations_1e14_per_cm2": {"Ac": 5.44, "Mg": 1.81}, "method": "Learned potentials made this structure. NEP89 quenched the two films, and PET-MAD relaxed them, and then, with every mass set to 25 u, melted the middle of the stack at 5000 K, held it at 3200 K for 4.5 ps, cooled it to 1400 K in 9 ps and then to 100 K, and relaxed it. r²SCAN at 500 eV (PAW, Γ point, dipole correction) then relaxed it for up to 12 steps, towards 0.12 eV/Å. Atoms tagged 0 stayed where the potentials put them, and those tagged 2 moved as one body. The undoped stacks' and crystalline oxides' values were calculated beforehand in the DFT code, with the same PAW files. A threshold shift is the vacuum step of a blank, which is the same stack with a layer of HfO₂, less this stack's.", "check_against_measurements": "This method missed its check: for six elements, differences between mean shifts were 0.32 V off, where 0.25 was allowed and predicting no change gives 0.44. That supports a large change's direction, and not its size. The other quantities are unchecked. No measured shift was compared for Ac.", "limits": "There is no silicon channel, gate metal or fixed charge, and the layer was put at the interface by hand. The potentials have no explicit long-range electrostatics. PET-MAD's energies favour large dipoles more than r²SCAN's do, so it probably exaggerates differences between layers. The slab's free faces can set its gap. The melt's height is fixed by an assumed volume for each oxide, which the added thickness mostly repeats.", "note": "This is one small glass. Its step scatters from glass to glass by 0.6 to 1.2 V, depending on the layer, so only the mean of many is a prediction. A state's shares are as the DFT code divides it among the atoms, and another division would give other shares.", "zero_of_the_shifts": "The blank only adds HfO₂ to HfO₂, which should shift nothing, yet its vacuum step lies 0.26 ± 0.05 V from that of the stack with no layer, for an unknown cause. So the zero of these shifts is unsure by about that much, and those from the blank were mostly more negative than the measured ones.", "threshold_shift_of_all_cells_V": {"mean": -0.437, "standard_error": 0.076, "cells": 127, "mean_from_the_stack_with_no_layer": -0.168}, "r2SCAN": {"vacuum_step_hafnia_less_silica_eV": -0.513, "slab_gap_eV": 4.009, "highest_filled_state_shares": {"Si": 0.0, "O": 0.94, "Hf": 0.05, "Ac": 0.01, "Mg": 0.01}, "lowest_empty_state_shares": {"Si": 0.0, "O": 0.49, "Hf": 0.49, "Ac": 0.02, "Mg": 0.0}, "threshold_shift_V": -0.108, "largest_force_left_eV_per_angstrom": 0.058, "dopants": {"Ac": {"effective_coordination_number": 6.13, "oxygen_bond_angstrom": 2.57, "share_of_its_oxygens_on_Si": 0.48, "share_of_its_oxygens_on_Hf": 0.58}, "Mg": {"effective_coordination_number": 4.24, "oxygen_bond_angstrom": 2.042, "share_of_its_oxygens_on_Si": 0.22, "share_of_its_oxygens_on_Hf": 1.0}}, "Si_O_Si_bridges": 41, "oxygens_on_one_Si": 14, "O_O_bonds": 0}, "structure_from_the_learned_potentials": {"cell_angstrom": [10.5, 10.5, 30.0], "elements": "Si O O Si Si O O O O Si O O O Si O Si O Si O O O O Si O Si Si Si Si O O Si O O O Si Si Si Si O O O O Si O O O Si O O O O O O O O Si O O O O O O O O O Si O Si O Si O Si O O O Hf O O Hf O Hf Hf Hf O O Hf Hf O Hf O O O Hf O Hf O O O O O Hf Hf O O Hf O Hf O O O O O O Hf Hf O O Hf O O O O O Hf O Hf O O O Hf O Hf O O O Hf Hf O O Hf O O O O Ac O O Ac O O Ac O Ac O O O Mg Ac O O O Mg Ac", "tags": "0111101011101010110111000111001100110100100001010011111111011110001000012122112121212112222112111121222122111121111221221211222222122112121121211111111111111111111", "positions_angstrom": [[6.169, 8.598, 8.725], [0.799, 0.153, 11.684], [9.784, 3.098, 10.15], [9.984, 10.051, 11.054], [9.602, 8.802, 13.635], [3.147, 6.063, 6.966], [3.422, 5.503, 11.296], [7.966, 6.501, 6.223], [5.554, 8.056, 10.151], [8.863, 9.927, 16.467], [1.717, 3.323, 14.719], [3.481, 0.656, 8.386], [9.09, 5.076, 11.981], [1.668, 5.991, 7.656], [6.272, 8.22, 12.71], [1.436, 3.488, 6.357], [6.352, 1.988, 13.12], [5.471, 2.796, 14.149], [7.749, 8.847, 8.916], [3.062, 9.399, 13.104], [5.016, 1.062, 10.42], [1.811, 7.404, 11.722], [9.06, 3.06, 6.703], [9.16, 4.525, 7.347], [2.323, 1.757, 8.573], [10.212, 4.025, 11.408], [9.003, 5.746, 13.458], [2.02, 6.145, 10.724], [2.502, 4.258, 5.344], [5.231, 5.897, 5.566], [8.803, 7.859, 9.622], [8.889, 7.35, 13.662], [0.892, 1.212, 9.095], [1.892, 6.64, 9.136], [6.437, 7.382, 11.355], [0.246, 3.759, 14.354], [6.396, 6.218, 6.71], [2.21, 8.021, 13.194], [6.425, 4.864, 7.647], [9.197, 1.808, 7.736], [9.057, 9.596, 12.347], [5.918, 7.503, 7.566], [6.14, 3.351, 7.07], [2.119, 2.193, 7.021], [5.834, 2.175, 8.14], [2.97, 2.751, 9.692], [3.899, 4.96, 5.993], [0.715, 8.506, 13.833], [10.445, 3.09, 5.762], [4.702, 3.563, 6.321], [4.67, 0.813, 17.429], [3.332, 1.82, 12.195], [0.948, 4.954, 10.957], [0.054, 3.142, 12.789], [5.896, 5.926, 11.872], [4.021, 2.308, 10.866], [5.06, 3.541, 10.978], [9.131, 0.595, 10.13], [7.493, 2.953, 6.188], [7.783, 5.12, 14.282], [7.954, 7.202, 10.851], [10.083, 8.665, 10.174], [4.245, 1.84, 14.683], [9.209, 6.753, 8.554], [0.376, 6.528, 6.736], [5.028, 0.92, 8.804], [10.033, 0.217, 17.265], [9.854, 1.72, 9.218], [5.696, 10.062, 8.304], [9.309, 6.097, 7.106], [1.32, 4.409, 7.717], [4.744, 4.797, 11.894], [7.328, 10.212, 22.838], [7.125, 5.205, 19.146], [2.074, 2.476, 24.604], [5.578, 3.848, 23.129], [1.692, 0.792, 19.828], [1.864, 5.164, 17.289], [3.83, 6.431, 24.231], [2.106, 8.627, 21.026], [2.078, 3.846, 23.131], [6.458, 1.721, 17.381], [9.077, 9.098, 23.131], [1.712, 1.429, 16.948], [5.581, 5.286, 24.655], [7.666, 3.118, 19.8], [0.462, 2.174, 20.526], [7.326, 7.686, 22.647], [0.33, 6.433, 24.231], [0.325, 7.685, 22.647], [9.078, 7.728, 24.604], [5.436, 9.343, 21.02], [1.623, 10.213, 18.038], [5.58, 0.036, 24.654], [7.595, 7.016, 17.904], [9.688, 3.226, 15.472], [0.527, 6.158, 20.058], [8.752, 4.332, 21.0], [2.075, 7.726, 24.606], [1.794, 3.643, 21.055], [2.077, 9.097, 23.133], [7.33, 6.433, 24.23], [3.823, 7.685, 22.648], [5.82, 8.047, 18.04], [0.328, 1.184, 24.229], [0.328, 10.211, 22.841], [0.195, 8.037, 20.419], [3.422, 6.192, 19.497], [0.416, 3.247, 18.847], [8.7, 8.394, 16.939], [0.324, 2.434, 22.645], [5.221, 8.996, 15.259], [8.536, 7.292, 19.71], [7.934, 4.397, 16.225], [7.57, 6.129, 20.955], [9.078, 0.036, 24.655], [3.821, 2.434, 22.645], [4.559, 9.312, 17.126], [0.33, 4.962, 22.842], [2.079, 0.035, 24.655], [6.516, 5.849, 16.533], [5.575, 2.478, 24.6], [3.537, 9.465, 19.009], [4.008, 7.97, 20.447], [2.081, 5.285, 24.656], [3.828, 1.184, 24.229], [9.075, 2.478, 24.6], [3.828, 4.961, 22.841], [5.576, 7.727, 24.603], [9.078, 3.848, 23.129], [9.301, 9.782, 14.88], [7.329, 1.184, 24.228], [3.827, 10.21, 22.841], [6.641, 1.242, 19.426], [5.698, 3.451, 18.091], [5.577, 9.098, 23.13], [5.011, 4.818, 19.482], [7.324, 2.437, 22.644], [5.786, 3.596, 20.883], [1.74, 4.82, 19.33], [9.079, 5.286, 24.655], [9.012, 1.687, 20.376], [7.329, 4.963, 22.839], [5.614, 6.463, 20.751], [0.791, 7.012, 16.458], [9.202, 9.288, 21.07], [2.589, 9.065, 16.624], [3.258, 3.128, 16.646], [8.249, 2.884, 17.736], [7.472, 0.238, 16.512], [1.74, 0.959, 13.626], [0.624, 8.529, 18.514], [5.397, 6.739, 14.583], [4.823, 4.258, 13.492], [10.449, 5.38, 14.206], [3.445, 3.535, 19.117], [10.248, 2.25, 17.227], [4.212, 1.166, 20.353], [2.886, 6.98, 14.222], [9.113, 5.775, 17.014], [6.291, 3.093, 15.563], [7.783, 0.078, 20.704], [5.333, 10.374, 13.146]]}, "structure_after_r2SCAN": {"cell_angstrom": [10.5, 10.5, 30.0], "elements": "Si O O Si Si O O O O Si O O O Si O Si O Si O O O O Si O Si Si Si Si O O Si O O O Si Si Si Si O O O O Si O O O Si O O O O O O O O Si O O O O O O O O O Si O Si O Si O Si O O O Hf O O Hf O Hf Hf Hf O O Hf Hf O Hf O O O Hf O Hf O O O O O Hf Hf O O Hf O Hf O O O O O O Hf Hf O O Hf O O O O O Hf O Hf O O O Hf O Hf O O O Hf Hf O O Hf O O O O Ac O O Ac O O Ac O Ac O O O Mg Ac O O O Mg Ac", "tags": "0111101011101010110111000111001100110100100001010011111111011110001000012122112121212112222112111121222122111121111221221211222222122112121121211111111111111111111", "positions_angstrom": [[6.169, 8.598, 8.725], [0.682, 0.213, 11.712], [9.741, 3.119, 10.092], [9.907, 10.088, 11.046], [9.454, 8.919, 13.575], [3.147, 6.063, 6.966], [3.346, 5.567, 11.287], [7.966, 6.501, 6.223], [5.521, 8.08, 10.126], [8.605, 10.141, 16.366], [1.555, 3.429, 14.605], [3.481, 0.656, 8.386], [8.99, 5.152, 11.874], [1.668, 5.991, 7.656], [6.206, 8.288, 12.674], [1.436, 3.488, 6.357], [6.253, 2.139, 13.122], [5.305, 2.903, 14.119], [7.749, 8.847, 8.916], [2.977, 9.411, 13.007], [5.017, 1.121, 10.406], [1.663, 7.424, 11.708], [9.06, 3.06, 6.703], [9.16, 4.525, 7.347], [2.323, 1.757, 8.573], [10.104, 4.067, 11.356], [8.873, 5.841, 13.348], [1.934, 6.168, 10.73], [2.502, 4.258, 5.344], [5.231, 5.897, 5.566], [8.792, 7.86, 9.631], [8.792, 7.445, 13.602], [0.892, 1.212, 9.095], [1.892, 6.64, 9.136], [6.389, 7.424, 11.348], [0.074, 3.848, 14.264], [6.396, 6.218, 6.71], [2.052, 8.099, 13.156], [6.425, 4.864, 7.647], [9.197, 1.808, 7.736], [8.889, 9.667, 12.272], [5.918, 7.503, 7.566], [6.14, 3.351, 7.07], [2.119, 2.193, 7.021], [5.834, 2.175, 8.14], [2.976, 2.794, 9.633], [3.899, 4.96, 5.993], [0.571, 8.658, 13.757], [10.445, 3.09, 5.762], [4.702, 3.563, 6.321], [4.432, 1.014, 17.35], [3.269, 1.835, 12.129], [0.874, 4.964, 10.917], [-0.134, 3.186, 12.734], [5.826, 5.973, 11.821], [3.991, 2.358, 10.843], [5.006, 3.61, 10.946], [9.08, 0.602, 10.074], [7.493, 2.953, 6.188], [7.628, 5.239, 14.152], [7.904, 7.222, 10.838], [10.055, 8.685, 10.184], [4.087, 1.929, 14.614], [9.209, 6.753, 8.554], [0.376, 6.528, 6.736], [5.028, 0.92, 8.804], [9.745, 0.433, 17.197], [9.854, 1.72, 9.218], [5.696, 10.062, 8.304], [9.309, 6.097, 7.106], [1.32, 4.409, 7.717], [4.668, 4.858, 11.866], [6.972, 10.491, 22.713], [6.775, 5.482, 19.047], [1.718, 2.755, 24.479], [5.223, 4.127, 23.003], [1.369, 1.049, 19.704], [1.61, 5.359, 17.172], [3.474, 6.71, 24.106], [1.745, 8.885, 20.901], [1.722, 4.125, 23.006], [6.215, 1.921, 17.285], [8.722, 9.377, 23.006], [1.448, 1.627, 16.803], [5.225, 5.565, 24.53], [7.322, 3.386, 19.683], [0.143, 2.429, 20.405], [6.971, 7.965, 22.522], [-0.026, 6.712, 24.106], [-0.031, 7.964, 22.522], [8.722, 8.006, 24.479], [5.07, 9.597, 20.905], [1.337, 10.436, 17.932], [5.224, 0.315, 24.529], [7.29, 7.209, 17.777], [9.492, 3.369, 15.385], [0.189, 6.404, 19.886], [8.392, 4.616, 20.887], [1.719, 8.005, 24.481], [1.459, 3.909, 20.939], [1.721, 9.376, 23.007], [6.974, 6.712, 24.105], [3.467, 7.964, 22.523], [5.473, 8.187, 17.875], [-0.028, 1.462, 24.104], [-0.028, 10.49, 22.716], [-0.154, 8.273, 20.267], [3.071, 6.44, 19.399], [0.107, 3.477, 18.728], [8.343, 8.636, 16.858], [-0.032, 2.713, 22.52], [4.988, 9.2, 15.166], [8.209, 7.549, 19.598], [7.744, 4.578, 16.098], [7.213, 6.414, 20.843], [8.722, 0.315, 24.529], [3.466, 2.713, 22.52], [4.261, 9.53, 16.99], [-0.026, 5.241, 22.716], [1.723, 0.314, 24.53], [6.281, 5.983, 16.409], [5.22, 2.757, 24.475], [3.21, 9.683, 18.872], [3.644, 8.223, 20.33], [1.725, 5.564, 24.531], [3.473, 1.463, 24.104], [8.719, 2.757, 24.475], [3.472, 5.24, 22.716], [5.22, 8.006, 24.477], [8.722, 4.127, 23.004], [9.159, 9.903, 14.818], [6.973, 1.463, 24.102], [3.472, 10.489, 22.716], [6.364, 1.468, 19.339], [5.44, 3.617, 18.106], [5.222, 9.377, 23.005], [4.679, 5.079, 19.382], [6.968, 2.716, 22.519], [5.437, 3.883, 20.8], [1.415, 5.055, 19.2], [8.723, 5.565, 24.529], [8.695, 1.975, 20.288], [6.973, 5.242, 22.714], [5.257, 6.728, 20.651], [0.53, 7.221, 16.329], [8.872, 9.552, 20.949], [2.296, 9.342, 16.46], [3.04, 3.342, 16.55], [7.982, 3.115, 17.65], [7.245, 0.501, 16.331], [1.678, 0.999, 13.699], [0.316, 8.769, 18.38], [5.17, 6.913, 14.505], [4.668, 4.361, 13.458], [10.304, 5.469, 14.105], [3.132, 3.784, 19.011], [10.001, 2.444, 17.13], [3.906, 1.453, 20.197], [2.639, 7.068, 14.245], [8.842, 5.991, 16.919], [6.041, 3.277, 15.556], [7.487, 0.352, 20.575], [5.233, 10.5, 13.011]]}, "run_times": ["melt and quench of 2 cells with the learned potential PET-MAD, 64 runs (163 atoms): 2,132 to 4,833 s each on 4 vCPUs (AMD EPYC, Intel Xeon).", "r²SCAN relaxation, 127 runs (163 atoms): 269 to 2,180 s each on 16 vCPUs (AMD EPYC, Intel Xeon).", "HSE06 single point, 4 runs (163 atoms): 701 to 1,604 s each on 16 vCPUs (AMD EPYC, Intel Xeon)."]}